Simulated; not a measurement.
{"formula": "HfRh7As2", "space_group": "I4/mmm", "property": "electric field gradients and quadrupole couplings", "method": {"name": "r²SCAN", "program": "dft", "known_error": "In our tests on 74 crystals, 83 quadrupole couplings of various elements lay typically 10% from the measured ones, and within 25% four times in five, though small ones can be far off."}, "notes": ["The gradients are for atoms at rest. Vzz is the tensor's principal value of largest size. A coupling is the size of eQVzz/h, for the isotope's tabulated quadrupole moment Q (Stone, IAEA, INDC(NDS)-0833, 2021). A site's number counts its element's sites in the structure's order.", "Spin–orbit coupling is left out, which can move the gradients at and beside Hf. In our tests it moved some heavy elements' by next to nothing, and Bi's in Bi₂Se₃ by over half."], "caution": "Some of these results are doubtful; see the notes after them.", "values": {"sites": {"Hf": {"Vzz_1e21_V_per_m2": -2.76, "asymmetry": 0.0, "isotope": "177Hf", "quadrupole_coupling_size_MHz": 225, "highest_NQR_line_MHz": 48.2}, "Rh1": {"Vzz_1e21_V_per_m2": -8.79, "asymmetry": 0.0}, "Rh2": {"Vzz_1e21_V_per_m2": 0.73, "asymmetry": 0.0}, "Rh3": {"Vzz_1e21_V_per_m2": 2.15, "asymmetry": 0.28}, "As": {"Vzz_1e21_V_per_m2": 2.6, "asymmetry": 0.0, "Vzz_axis": "along c", "isotope": "75As", "quadrupole_coupling_size_MHz": 19.6, "highest_NQR_line_MHz": 9.78}}}, "structure": {"cell": {"a": 3.981, "c": 19.267}, "sites": [["Hf", "2a", 0, 0, 0], ["Rh", "2b", 0, 0, 0.5], ["Rh", "4d", 0, 0.5, 0.25], ["Rh", "8g", 0, 0.5, 0.1005], ["As", "4e", 0, 0, 0.3248]], "relaxed_in": "r²SCAN", "starting_structure": "a calculated one from the Alexandria database"}, "ground_state": {"method": "r²SCAN", "program": "dft", "energy_above_hull_meV_per_atom": 15, "magnetic_order": "none"}, "notes_on_the_results": {"notes": ["By Löwdin's projections, As's p orbital along the axis of Vzz holds 1.13 electrons, and the two across it 1.17 each on average. These counts move charge from anions to cations, so they compare only between sites with like neighbours, and to about 0.03 electron. In our tests an imbalance of under 0.2 electron followed the gradient poorly.", "At Hf, Rh1, Rh2 and Rh3, a coarser mesh of k-points may change the gradient by up to a quarter, or by 0.04 × 10²¹ V/m² where it is small."]}, "run_times": {"this_property": ["r²SCAN single point with electric field gradients, 2 runs (10 atoms): 12 s (1,600 k-points) and 18 s (2,700 k-points) on 16 vCPUs (AMD EPYC).", "r²SCAN single point (10 atoms, 675 k-points): 26 s on 4 vCPUs (AMD EPYC).", "Together these used 9.7 vCPU-minutes."]}}